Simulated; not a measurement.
{"formula": "Cs2KMg2Br7", "space_group": "I4/mmm", "property": "orbital make-up of the electronic states", "method": {"name": "r²SCAN+rVV10, with Löwdin's projections of the states", "program": "our DFT code", "known_error": "In our tests on 61 crystals, our DFT code and VASP agreed within 0.05 eV on a centre and 1 point on a share nine times in ten, but another choice of orbitals often changes a share by 10 to 60% of itself, and typically moves a centre by 0.1 eV, or by 0.3 for an early metal's d and 0.7 for a metal's p."}, "notes": ["Our DFT code projects the states on free atoms' orbitals, made orthogonal by Löwdin's method, and our own script averages over energy, so counts and shares are approximate.", "A shell's centre is the mean energy of the middle 80% of its filled states, over all its element's atoms, and its marks are the means around their 10% and 90% points. Its count includes its share of the bonds, so a formally empty shell has one too.", "Energies are from the valence-band top, and states are counted down to −17 eV. A shell may have gaps between its marks, so its centre is a mean and needn't be a level. Weight in a distant band can pull a mark far out, and the centre too.", "The shares of the highest filled and the lowest empty state are means over any states that are degenerate with them. Those within 0.3 eV can differ, since a flatter band nearby can outweigh that state.", "The empty d shell of Cs isn't projected on, so the other atoms' shares take in part of that weight.", "These states are calculated without spin–orbit coupling, which would split Br 4p and Cs 5p.", "The remaining notes are on the crystal's structure and ground state.", "The gap of a halide in r²SCAN+rVV10 is typically 25 to 35% too narrow, by our tests."], "caution": "Some of these results are doubtful; see the notes after them.", "values": {"filled_shells": {"Cs 5p": {"electrons_per_atom": 6.0, "centre_eV": -6.7, "lower_mark_eV": -6.8, "upper_mark_eV": -6.6}, "K 3p": {"electrons_per_atom": 6.0, "centre_eV": -12.27, "lower_mark_eV": -12.3, "upper_mark_eV": -12.3}, "Br 4p": {"electrons_per_atom": 5.8, "centre_eV": -1.34, "lower_mark_eV": -2.9, "upper_mark_eV": -0.4}}, "shares_within_0.3_eV_of_the_valence_band_top_percent": {"Br 4p": 99, "the rest": 1}, "shares_within_0.3_eV_of_the_conduction_band_bottom_percent": {"Br 4p": 7, "the rest": 93}, "shares_of_the_highest_filled_state_percent": {"Br 4p": 99, "the rest": 1}, "shares_of_the_lowest_empty_state_percent": {"Br 4p": 5, "the rest": 95}}, "structure": {"cell": {"a": 5.316, "c": 27.928}, "sites": [["Cs", "4e", 0, 0, 0.1811], ["K", "2a", 0, 0, 0], ["Mg", "4e", 0, 0, 0.4043], ["Br", "2b", 0, 0, 0.5], ["Br", "4e", 0, 0, 0.31], ["Br", "8g", 0, 0.5, 0.0905]], "relaxed_in": "r²SCAN+rVV10", "starting_structure": "a calculated one from the Alexandria database"}, "ground_state": {"method": "r²SCAN+rVV10", "program": "our DFT code", "energy_above_hull_meV_per_atom": 45, "magnetic_order": "none"}, "notes_on_the_results": {"notes": ["The highest energy at which Cs 5p holds most of the states is −6.60 eV, and the next band begins 2.05 eV above that. The highest energy at which K 3p holds most of the states is −12.25 eV, and the next band begins 5.40 eV above that.", "The rest of the states lies in shells that aren't named, such as most elements' outer s, or in no orbital, as between the atoms. At the conduction-band bottom it is so large that the named shells are a poor description. Most metals' empty p shells aren't projected on, so their neighbours' counts and shares take in part of that weight."]}, "run_times": {"this_property": ["Our DFT code, r²SCAN+rVV10 single point with density of states (12 atoms, 5×5×5 k-mesh, 11×11×11 k-mesh for the density of states): 13 s on 16 vCPUs (AMD EPYC)."]}}